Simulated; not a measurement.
{"material": "amorphous Sr₀.₉Si₀.₁O₀.₉₄N₀.₁ on monolayer WS₂", "family": "amorphous insulators on monolayer channels", "design": {"channel": "WS2", "host": "Sr", "guest": "Si", "share": 0.1, "nitrogen": 0.1}, "what": "one periodic stack of amorphous Sr₀.₉Si₀.₁O₀.₉₄N₀.₁ and monolayer WS₂, with two interfaces", "formula": "Sr49W12H8N6O56S24Si6", "method": "A stack is periodic, with one perfect trigonal prismatic sheet of 12 formula units between the two faces of a film of the insulator. The film was melted and quenched alone by the learned potential PET-MAD, with every mass set to 25 u, and four hydrogens on each face, which extra anions balance (two H₂O in an oxide). Restraints kept it within 21 Å, the anions apart, and each hydrogen on an anion near its face. That potential, with D3's dispersion, laid the sheet on the film and set the stack's height. Then r²SCAN+rVV10 relaxed its atoms for up to about eight steps at Γ, and r²SCAN at one other k-point lined up the sheet and the film's middle by the potentials at their atoms. The insulator's edges are medians over 5 cells of the glass alone, which PET-MAD quenched and r²SCAN relaxed. They are from PBE0 with 1/ε∞ of exact exchange, in one snapshot of PET-MAD's zero-point and 300 K vibrations. The sheet is cut from the 2H crystal, as r²SCAN+rVV10 relaxes that. Its edges are the free sheet's in HSE06, each moved as spin–orbit coupling moves r²SCAN's. The code is our DFT code, but for the crystal, the spin–orbit shifts and the glass's ε∞, which are VASP's.", "check_against_measurements": {"summary": "This method failed its check, against 20 barriers for holes by photoemission on MoS₂ and WS₂ of one or more layers. A change of insulator was 1.31 eV off (root mean square), where 0.5 was allowed and predicting no change gives 1.28. The values were 1.0 eV off, and the worst, one each of TiO₂ and ZnO, 2.5 eV. Three changes of channel on silica were 0.95 eV off, against 0.57. Six conduction edges by internal photoemission were from 0.4 eV too low to 1.4 eV too high. These figures are from before hydrogen was tethered to the anions in the melt. The channel's gap, which the barrier for electrons subtracts, is unchecked, as are the density, the permittivity and the bonds.", "properties": {}}, "caveats": ["The barriers rest on the dipoles of the film's faces, which the potential and the assumed amount of hydrogen set, and the standard errors leave that out. The potential feels no long-range field, and nothing keeps a film unpolarised. So a stack's barriers are for the film's middle, between faces whose own can differ by 2 eV. An insulator that is grown on a sheet may meet it quite differently, and its screening of the sheet's gap isn't included.", "A stack has a gap if r²SCAN gives it over 0.3 eV at its one k-point. The others are averaged in, and the mean is unsound if they are the majority.", "By our own rule, a cell is partly crystallised if its cations' strongest Bragg peak is over half a perfect crystal's. Glassy ones have 0.15 to 0.4 of it, and some lie between.", "The hybrid's gaps of these glasses can miss those of real films by about 2 eV either way. Silica's is 9.9 eV against a measured 8.9 (Afanas'ev and Stesmans, 2000).", "The quick quench leaves defects in some films, such as molecules of water, or silicon with under four anions."], "this_stack": {"electron_barrier_ev": 0.479, "hole_barrier_ev": 0.362, "r2scan_gap_at_one_k_point_ev": 0.316}, "mean_of_all_stacks": {"electron_barrier_ev": null, "hole_barrier_ev": null, "percent_with_a_gap": 12.5}, "partly_crystallised": false, "strongest_bragg_peak_of_the_cations": 0.319, "closest_pair_across_without_hydrogen": {"atoms": "S–Sr", "angstrom": 2.92}, "hydrogens_on_no_anion": 0, "oxygens_with_two_or_more_hydrogens": 0, "silicons_with_under_four_anions": 0, "quench_ps": 14.7, "structure_from_learned_potential": {"lattice_angstrom": [[10.97, 0.0, 0.0], [-5.485, 9.5, 0.0], [0.0, 0.0, 27.157]], "sites_fractional": [["W", 0.1756, 0.6729, 0.0532], ["S", 0.845, 0.3402, 0.9963], ["S", 0.8431, 0.342, 0.1121], ["W", 0.3426, 0.0065, 0.0527], ["S", 0.01, 0.6742, 0.9951], ["S", 0.0099, 0.6729, 0.1114], ["W", 0.1799, 0.1763, 0.0549], ["S", 0.8452, 0.8426, 0.9969], ["S", 0.8428, 0.8392, 0.1126], ["W", 0.3432, 0.5069, 0.0534], ["S", 0.0121, 0.1753, 0.0003], ["S", 0.0121, 0.1752, 0.1133], ["W", 0.5119, 0.8423, 0.0533], ["S", 0.1758, 0.506, 0.9963], ["S", 0.1793, 0.5098, 0.1119], ["W", 0.5098, 0.3419, 0.0522], ["S", 0.1755, 0.0081, 0.9964], ["S", 0.1747, 0.0065, 0.1104], ["W", 0.6781, 0.6753, 0.0538], ["S", 0.3423, 0.3405, 0.9952], ["S", 0.3472, 0.3435, 0.1116], ["W", 0.843, 0.0066, 0.0557], ["S", 0.5108, 0.6744, 0.9965], ["S", 0.5099, 0.6748, 0.1104], ["W", 0.6788, 0.1742, 0.0539], ["S", 0.3436, 0.8399, 0.9952], ["S", 0.3434, 0.8391, 0.1099], ["W", 0.8445, 0.5079, 0.0532], ["S", 0.5113, 0.1723, 0.9955], ["S", 0.5115, 0.1771, 0.1089], ["W", 0.009, 0.8391, 0.054], ["S", 0.678, 0.5093, 0.9952], ["S", 0.6767, 0.5071, 0.1102], ["W", 0.0113, 0.3431, 0.0555], ["S", 0.6795, 0.0085, 0.9967], ["S", 0.6759, 0.008, 0.1124], ["Sr", 0.2192, 0.8857, 0.7793], ["Sr", 0.4869, 0.9232, 0.6419], ["O", 0.2145, 0.1492, 0.3648], ["Sr", 0.2092, 0.3881, 0.6621], ["Sr", 0.746, 0.418, 0.8424], ["O", 0.8492, 0.5585, 0.2284], ["O", 0.8016, 0.3875, 0.4392], ["O", 0.519, 0.159, 0.6453], ["O", 0.0883, 0.54, 0.6956], ["O", 0.0745, 0.9896, 0.6003], ["Sr", 0.1082, 0.0939, 0.2792], ["Sr", 0.874, 0.1514, 0.9076], ["O", 0.0947, 0.6907, 0.6181], ["O", 0.7711, 0.3658, 0.5701], ["N", 0.2167, 0.8978, 0.8691], ["Sr", 0.0642, 0.9015, 0.3852], ["O", 0.0632, 0.1062, 0.8897], ["O", 0.3968, 0.5209, 0.7291], ["O", 0.3315, 0.5217, 0.886], ["O", 0.3087, 0.2468, 0.714], ["Sr", 0.3724, 0.1689, 0.4411], ["Sr", 0.3919, 0.73, 0.7541], ["O", 0.9941, 0.244, 0.3087], ["Sr", 0.5528, 0.6499, 0.6429], ["Sr", 0.5608, 0.3758, 0.2178], ["Sr", 0.2301, 0.5631, 0.5551], ["O", 0.4624, 0.0047, 0.4162], ["O", 0.3873, 0.8927, 0.5588], ["O", 0.2965, 0.7342, 0.4403], ["O", 0.7497, 0.8765, 0.892], ["O", 0.1175, 0.0219, 0.4766], ["Sr", 0.9032, 0.0677, 0.6256], ["O", 0.0118, 0.8539, 0.2983], ["Sr", 0.5863, 0.3975, 0.6125], ["O", 0.952, 0.4007, 0.8768], ["Si", 0.091, 0.4042, 0.3348], ["O", 0.6217, 0.8594, 0.6949], ["Sr", 0.9561, 0.843, 0.8778], ["Sr", 0.81, 0.5343, 0.5075], ["O", 0.4708, 0.0438, 0.773], ["Si", 0.7025, 0.9113, 0.8399], ["Sr", 0.9245, 0.6154, 0.7442], ["Sr", 0.5628, 0.279, 0.729], ["O", 0.2536, 0.4678, 0.3186], ["Sr", 0.0903, 0.1966, 0.4278], ["N", 0.3551, 0.8453, 0.2484], ["O", 0.3152, 0.6519, 0.6402], ["Sr", 0.7135, 0.0816, 0.7512], ["Sr", 0.3461, 0.0193, 0.194], ["Sr", 0.833, 0.8506, 0.5021], ["Sr", 0.0426, 0.4052, 0.7766], ["Sr", 0.1594, 0.847, 0.5376], ["O", 0.8288, 0.9783, 0.2836], ["Sr", 0.6911, 0.7941, 0.3884], ["N", 0.7161, 0.5543, 0.6861], ["O", 0.7349, 0.6648, 0.5646], ["O", 0.4467, 0.2531, 0.5243], ["Sr", 0.3533, 0.546, 0.4137], ["O", 0.2354, 0.8299, 0.3607], ["O", 0.7224, 0.1313, 0.3249], ["Sr", 0.7046, 0.4949, 0.3801], ["Sr", 0.4761, 0.0643, 0.8617], ["O", 0.0508, 0.5986, 0.5094], ["O", 0.3888, 0.4462, 0.5953], ["N", 0.7713, 0.0445, 0.543], ["Sr", 0.8851, 0.3692, 0.6463], ["O", 0.8669, 0.0505, 0.38], ["Sr", 0.5668, 0.6216, 0.8895], ["O", 0.8237, 0.9507, 0.798], ["Sr", 0.2028, 0.639, 0.8827], ["Sr", 0.1111, 0.7179, 0.2784], ["O", 0.8123, 0.6481, 0.8235], ["Sr", 0.7241, 0.1611, 0.4139], ["O", 0.477, 0.4088, 0.4159], ["Sr", 0.784, 0.7421, 0.2603], ["O", 0.2741, 0.8234, 0.6929], ["Sr", 0.0361, 0.0776, 0.7532], ["O", 0.2327, 0.401, 0.4888], ["Sr", 0.4784, 0.0721, 0.3038], ["N", 0.7563, 0.071, 0.4993], ["Sr", 0.6748, 0.6854, 0.7586], ["O", 0.4775, 0.3892, 0.7926], ["Sr", 0.4099, 0.3592, 0.3251], ["O", 0.3433, 0.1795, 0.2515], ["Sr", 0.4442, 0.6886, 0.2841], ["O", 0.2038, 0.313, 0.788], ["O", 0.6895, 0.053, 0.8468], ["O", 0.0182, 0.4952, 0.3189], ["Si", 0.8448, 0.0908, 0.3236], ["O", 0.1691, 0.6499, 0.7959], ["O", 0.7976, 0.349, 0.7644], ["Si", 0.3506, 0.3708, 0.7568], ["O", 0.9477, 0.1973, 0.7044], ["Sr", 0.9087, 0.745, 0.6345], ["Sr", 0.9386, 0.3342, 0.518], ["O", 0.5809, 0.7187, 0.4679], ["Sr", 0.4909, 0.4923, 0.5082], ["O", 0.559, 0.7745, 0.8207], ["O", 0.0836, 0.3945, 0.3943], ["O", 0.8631, 0.7136, 0.4309], ["O", 0.5399, 0.5903, 0.2224], ["O", 0.5272, 0.3111, 0.89], ["Sr", 0.0414, 0.5861, 0.4208], ["Sr", 0.2077, 0.2151, 0.5501], ["O", 0.6201, 0.338, 0.3075], ["Sr", 0.8142, 0.3367, 0.2683], ["N", 0.0391, 0.3061, 0.5932], ["Sr", 0.2967, 0.3022, 0.8692], ["O", 0.0388, 0.8783, 0.7188], ["Si", 0.3645, 0.8428, 0.3937], ["O", 0.6134, 0.6286, 0.3266], ["Sr", 0.5006, 0.8662, 0.491], ["Si", 0.1887, 0.6769, 0.6613], ["Sr", 0.5681, 0.1475, 0.5539], ["O", 0.6047, 0.1703, 0.2182], ["Sr", 0.2455, 0.0282, 0.664], ["O", 0.4694, 0.8006, 0.3655], ["H", 0.636, 0.1233, 0.1958], ["H", 0.5177, 0.6042, 0.189], ["H", 0.404, 0.8363, 0.2172], ["H", 0.8796, 0.5766, 0.1944], ["H", 0.224, 0.9339, 0.9046], ["H", 0.0922, 0.0962, 0.9225], ["H", 0.5361, 0.3045, 0.9252], ["H", 0.9487, 0.4212, 0.9114]]}, "structure_after_r2scan": {"lattice_angstrom": [[10.97, 0.0, 0.0], [-5.485, 9.5, 0.0], [0.0, 0.0, 27.157]], "sites_fractional": [["W", 0.1952, 0.7344, 0.0523], ["S", 0.8773, 0.4, 0.995], ["S", 0.8773, 0.4004, 0.1123], ["W", 0.3722, 0.0643, 0.0524], ["S", 0.0334, 0.7242, 0.9906], ["S", 0.0372, 0.7273, 0.1152], ["W", 0.2231, 0.248, 0.0535], ["S", 0.8796, 0.8998, 0.9959], ["S", 0.8783, 0.8993, 0.1102], ["W", 0.3725, 0.5509, 0.0535], ["S", 0.0437, 0.2324, 0.9984], ["S", 0.0411, 0.2303, 0.11], ["W", 0.559, 0.9111, 0.0527], ["S", 0.2095, 0.5683, 0.9965], ["S", 0.2104, 0.5705, 0.1099], ["W", 0.5419, 0.4018, 0.0535], ["S", 0.2059, 0.0674, 0.9958], ["S", 0.2023, 0.0656, 0.1086], ["W", 0.71, 0.7332, 0.053], ["S", 0.3832, 0.3992, 0.9915], ["S", 0.3821, 0.3995, 0.1157], ["W", 0.8622, 0.0622, 0.0535], ["S", 0.5376, 0.7293, 0.9969], ["S", 0.5395, 0.7306, 0.1092], ["W", 0.7116, 0.2345, 0.0536], ["S", 0.3793, 0.8993, 0.9956], ["S", 0.3778, 0.894, 0.1073], ["W", 0.8774, 0.5673, 0.0535], ["S", 0.5417, 0.233, 0.9966], ["S", 0.54, 0.2321, 0.1103], ["W", 0.0424, 0.8846, 0.0528], ["S", 0.7103, 0.5672, 0.9944], ["S", 0.71, 0.5687, 0.1117], ["W", 0.0424, 0.4012, 0.0539], ["S", 0.7087, 0.0736, 0.9919], ["S", 0.7098, 0.0719, 0.1146], ["Sr", 0.2112, 0.8507, 0.7834], ["Sr", 0.4668, 0.9023, 0.6389], ["O", 0.2093, 0.1568, 0.3675], ["Sr", 0.1833, 0.3682, 0.6563], ["Sr", 0.7504, 0.3581, 0.8445], ["O", 0.8393, 0.5637, 0.2324], ["O", 0.795, 0.3906, 0.4375], ["O", 0.5715, 0.1487, 0.6502], ["O", 0.0557, 0.5195, 0.6846], ["O", 0.0359, 0.9457, 0.5937], ["Sr", 0.1035, 0.1004, 0.2826], ["Sr", 0.8986, 0.1059, 0.9061], ["O", 0.1275, 0.7303, 0.6177], ["O", 0.7731, 0.3864, 0.577], ["N", 0.2036, 0.8335, 0.8721], ["Sr", 0.0581, 0.9071, 0.3878], ["O", 0.0635, 0.044, 0.8694], ["O", 0.3752, 0.4883, 0.7252], ["O", 0.3306, 0.4674, 0.8785], ["O", 0.3179, 0.2231, 0.6998], ["Sr", 0.3695, 0.1749, 0.443], ["Sr", 0.3998, 0.7155, 0.7547], ["O", 0.9872, 0.2505, 0.3115], ["Sr", 0.5443, 0.6277, 0.6426], ["Sr", 0.5582, 0.3898, 0.2188], ["Sr", 0.2386, 0.614, 0.5471], ["O", 0.4536, 0.0097, 0.4144], ["O", 0.3902, 0.8882, 0.5541], ["O", 0.2881, 0.7428, 0.4468], ["O", 0.7536, 0.8429, 0.8863], ["O", 0.117, 0.0288, 0.4769], ["Sr", 0.8679, 0.0144, 0.6298], ["O", 0.0054, 0.8599, 0.3015], ["Sr", 0.5368, 0.3456, 0.6227], ["O", 0.9652, 0.3552, 0.8746], ["Si", 0.084, 0.411, 0.3373], ["O", 0.6123, 0.8479, 0.6847], ["Sr", 0.9403, 0.7711, 0.8834], ["Sr", 0.7791, 0.5197, 0.5041], ["O", 0.4645, 0.9994, 0.7778], ["Si", 0.6805, 0.8777, 0.8406], ["Sr", 0.912, 0.5838, 0.7429], ["Sr", 0.5483, 0.2276, 0.7335], ["O", 0.2462, 0.4765, 0.32], ["Sr", 0.0755, 0.197, 0.4301], ["N", 0.3473, 0.8566, 0.2502], ["O", 0.2985, 0.6298, 0.6363], ["Sr", 0.6985, 0.0445, 0.7474], ["Sr", 0.3502, 0.0366, 0.1944], ["Sr", 0.8307, 0.8541, 0.5096], ["Sr", 0.04, 0.3678, 0.7712], ["Sr", 0.1605, 0.8663, 0.534], ["O", 0.8268, 0.9889, 0.2816], ["Sr", 0.6845, 0.7923, 0.3935], ["N", 0.7007, 0.5234, 0.6857], ["O", 0.7014, 0.6491, 0.5639], ["O", 0.4447, 0.2432, 0.5281], ["Sr", 0.3452, 0.5485, 0.4185], ["O", 0.2193, 0.8215, 0.3647], ["O", 0.7129, 0.1311, 0.3264], ["Sr", 0.6994, 0.4999, 0.3796], ["Sr", 0.472, 0.9853, 0.8674], ["O", 0.0293, 0.6094, 0.5134], ["O", 0.3668, 0.4165, 0.5977], ["N", 0.7763, 0.0479, 0.5451], ["Sr", 0.8391, 0.3087, 0.6534], ["O", 0.8594, 0.0476, 0.3794], ["Sr", 0.5552, 0.6004, 0.9002], ["O", 0.7441, 0.8644, 0.7877], ["Sr", 0.2097, 0.5926, 0.8755], ["Sr", 0.1019, 0.7217, 0.2805], ["O", 0.7971, 0.5891, 0.8255], ["Sr", 0.7229, 0.1656, 0.4154], ["O", 0.4744, 0.416, 0.4195], ["Sr", 0.7784, 0.7514, 0.2624], ["O", 0.2694, 0.7958, 0.6983], ["Sr", 0.9926, 0.0207, 0.7659], ["O", 0.2134, 0.4044, 0.4936], ["Sr", 0.4703, 0.0784, 0.3058], ["N", 0.767, 0.0873, 0.5015], ["Sr", 0.6439, 0.6071, 0.7628], ["O", 0.4637, 0.3532, 0.7831], ["Sr", 0.4022, 0.3663, 0.3272], ["O", 0.3396, 0.1908, 0.2531], ["Sr", 0.4394, 0.6998, 0.2866], ["O", 0.191, 0.2596, 0.7776], ["O", 0.7172, 0.0426, 0.8449], ["O", 0.0079, 0.5002, 0.3228], ["Si", 0.8377, 0.0938, 0.3239], ["O", 0.1669, 0.6115, 0.7899], ["O", 0.7936, 0.3164, 0.7608], ["Si", 0.3374, 0.3316, 0.7458], ["O", 0.9348, 0.1569, 0.7084], ["Sr", 0.8724, 0.6433, 0.6178], ["Sr", 0.9446, 0.3432, 0.5251], ["O", 0.5649, 0.7138, 0.4727], ["Sr", 0.4744, 0.4864, 0.5153], ["O", 0.5085, 0.7708, 0.842], ["O", 0.0799, 0.4004, 0.3969], ["O", 0.8546, 0.717, 0.4324], ["O", 0.5369, 0.605, 0.2237], ["O", 0.5158, 0.2322, 0.8814], ["Sr", 0.0327, 0.5902, 0.4231], ["Sr", 0.1829, 0.2029, 0.5513], ["O", 0.6108, 0.3421, 0.3096], ["Sr", 0.8065, 0.3411, 0.2715], ["N", 0.9954, 0.2493, 0.5956], ["Sr", 0.3069, 0.2575, 0.857], ["O", 0.0329, 0.8516, 0.7293], ["Si", 0.352, 0.8426, 0.3973], ["O", 0.608, 0.6351, 0.3286], ["Sr", 0.5154, 0.8881, 0.4868], ["Si", 0.1814, 0.6643, 0.6603], ["Sr", 0.5889, 0.1514, 0.5553], ["O", 0.6014, 0.1824, 0.2199], ["Sr", 0.1831, 0.9658, 0.6643], ["O", 0.4565, 0.7953, 0.3715], ["H", 0.6392, 0.1419, 0.1971], ["H", 0.5172, 0.6213, 0.1904], ["H", 0.3726, 0.8272, 0.2173], ["H", 0.872, 0.5852, 0.1987], ["H", 0.2138, 0.8648, 0.9081], ["H", 0.1124, 0.0307, 0.897], ["H", 0.5157, 0.2337, 0.9172], ["H", 0.9645, 0.3788, 0.9091]]}, "definitions": "The barrier for holes is the channel's valence edge less the insulator's, and that for electrons is the insulator's conduction edge less the channel's. By our own rule, the glass's valence edge passes over one filled level for every 20 anions, which in oxides usually puts it 0.2 to 0.7 eV under the highest, and with nitrogen can put it further. Its conduction edge passes over up to as many empty levels that are spread over fewer than ten atoms.", "notes_on_the_results": {"why_null": "Most of this design's stacks have no gap, so charge can cross their interfaces and pin the line-up. The mean barriers are left null, as are those of each stack with no gap."}, "run_times": ["r²SCAN and HSE06 on the channel in our DFT code, 2 runs (3 to 12 atoms): 22 to 28 s each on 16 vCPUs (AMD EPYC, Intel Xeon).", "melt, quench and vibrations of the glass with PET-MAD, 6 runs (102 atoms): 2,215 to 2,663 s each on 4 vCPUs (AMD EPYC).", "r²SCAN relaxation of the glass in our DFT code, 5 runs (102 atoms): 178 to 888 s each on 16 vCPUs (AMD EPYC, Intel Xeon).", "levels of the glass in our DFT code, once with HSE06 and twice with dielectric-dependent PBE0, 5 runs (102 atoms): 378 to 586 s each on 16 vCPUs (AMD EPYC, Intel Xeon).", "r²SCAN relaxation of the glass in our DFT code, with no result: 641 s on 16 vCPUs (AMD EPYC).", "melt and quench of the film with PET-MAD, 16 runs (125 atoms): 1,751 to 2,594 s each on 4 vCPUs (AMD EPYC).", "relaxation of the sheet on the film with PET-MAD and D3, 16 runs (161 atoms): 197 to 983 s each on 4 vCPUs (AMD EPYC, Intel Xeon).", "r²SCAN+rVV10 relaxation of the stack in our DFT code, 16 runs (161 atoms): 87 to 239 s each on 16 vCPUs (AMD EPYC, Intel Xeon)."]}